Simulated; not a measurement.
{"formula": "SrNiO3", "space_group": "Pm-3m", "property": "electric field gradients and quadrupole couplings", "method": {"name": "r²SCAN+U (U = 2.4 eV on Ni)", "program": "dft", "known_error": "In our tests on 74 crystals, none a known magnet or with a U, 83 quadrupole couplings lay typically 10% from the measured ones, but small ones can be far off, and in four salts with nearly degenerate d orbitals Fe's Mössbauer splittings were mostly 1.6 to 3 times too large."}, "notes": ["The gradients are for atoms at rest. Vzz is the tensor's principal value of largest size. A coupling is the size of eQVzz/h, for the isotope's tabulated quadrupole moment Q (Stone, IAEA, INDC(NDS)-0833, 2021).", "The gradients are those of the magnetic state, whose order, uneven filling of the orbitals or slight distortion can give a site a gradient or an asymmetry that the structure's symmetry forbids. Where it makes a site's atoms differ, the largest is given. An NQR line leaves out the hyperfine field of that order, which would split it.", "The remaining notes are on the crystal's structure and ground state.", "r²SCAN+U can choose the wrong magnetic order, or give one to a crystal that really has none."], "caution": "Some of these results are doubtful; see the notes after them.", "values": {"sites": {"Sr": {"Vzz_1e21_V_per_m2": 0.01}, "Ni": {"Vzz_1e21_V_per_m2": null}, "O": {"Vzz_1e21_V_per_m2": 14.7, "asymmetry": 0.0, "Vzz_axis": "along ⟨100⟩ (towards a neighbouring Ni)", "isotope": "17O", "quadrupole_coupling_size_MHz": 9.1, "highest_NQR_line_MHz": 2.73}}}, "structure": {"cell": {"a": 3.833}, "sites": [["Sr", "1a", 0, 0, 0], ["Ni", "1b", 0.5, 0.5, 0.5], ["O", "3c", 0, 0.5, 0.5]], "relaxed_in": "r²SCAN+U (U = 2.4 eV on Ni)", "starting_structure": "a calculated one from the Materials Project"}, "ground_state": {"method": "r²SCAN+U", "program": "dft", "energy_above_hull_meV_per_atom": 147, "magnetic_order": "ferrimagnetic"}, "notes_on_the_results": {"notes": ["In 10²¹ V/m², Vzz comes out as +0.05 (asymmetry 0.00) at Ni. That isn't given as a value, since it changes much with the k-points.", "Among the atoms of O, Vzz lies along 3 different directions.", "By Löwdin's projections, O's p orbital along the axis of Vzz holds 1.42 electrons, and the two across it 1.74 each on average. These counts move charge from anions to cations, so they compare only between sites with like neighbours, and to about 0.03 electron. In our tests such counts followed large changes of a gradient, but not always those of about 10%.", "At Sr, a coarser mesh of k-points may change the gradient by up to a quarter, or by 0.04 × 10²¹ V/m² where it is small.", "At Sr the asymmetry comes out as 0.06, and 87Sr's coupling and highest NQR line as 0.039 and 0.006 MHz. Only Vzz is given as a value, and it shows only that the gradient is near zero, since in a metal so small a one may be mostly the k-mesh's noise.", "The remaining notes are on the crystal's structure and ground state.", "The crystal's relaxation began in space group Pnma with 20 atoms in the primitive cell, and ended within 0.03 Å of the higher symmetry of space group Pm-3m.", "The crystal lies 147 meV per atom above another structure of this formula, one from our own calculations in space group Pnma.", "The electrons with a U may settle in several states, and this is the lowest that a search found in this cell.", "The crystal comes out as a metal with its U, which suits insulators: a U favours moments, and an order of charges or orbitals that would open a gap can be missed."]}, "run_times": {"this_property": ["r²SCAN+U single point with electric field gradients, 2 runs (20 atoms, spin-polarised): 55 s (392 k-points) and 2.2 min (810 k-points) on 16 vCPUs (Intel Xeon).", "r²SCAN+U single point (20 atoms, 392 k-points, spin-polarised): 95 s on 16 vCPUs (Intel Xeon).", "Together these used 75 vCPU-minutes."]}}